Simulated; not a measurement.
{"formula": "NaAlGe", "space_group": "P4/nmm", "property": "sound speeds, the Debye temperature, and rough estimates of the thermal conductivity", "method": {"name": "Christoffel's equation for sound, starting from the crystal as relaxed in SCAN", "program": "VASP 6.6.1", "run_in": "SCAN", "by_quantity": ["Debye temperature, longitudinal speed of sound, transverse speed of sound: SCAN, from the elastic constants"], "in_general": "The elastic constants, from strained cells in the ground state's own method, give the speeds and the Debye temperature. Cahill's model gives the conductivity of a glass, and Slack's formula a rough one for the crystal, with no scattering calculated and the anharmonicity guessed from Poisson's ratio. In our test on 51 measured crystals, with r²SCAN's elastic constants, Slack's was typically off by a factor of 2.6, either way. The ground state's own program gives the stresses. Our own scripts fit the elastic constants to them, and apply the published formulas."}, "structure": {"origin_choice": 2, "cell": {"a": 4.14, "c": 7.308}, "sites": [["Na", "2c", 0.25, 0.25, 0.3607], ["Al", "2a", 0.75, 0.25, 0], ["Ge", "2c", 0.25, 0.25, 0.7855]], "relaxed_in": "SCAN", "starting_structure": "a measured one from the Crystallography Open Database"}, "values": {"longitudinal_sound_speed_of_a_polycrystal_in_km/s": 4.8, "shear_sound_speed_of_a_polycrystal_in_km/s": 2.75, "Debye_mean_of_the_sound_speeds_in_km/s": 3.03, "highest_sound_speed_in_any_direction_in_km/s": 5.4, "lowest_sound_speed_in_any_direction_in_km/s": 2.36, "acoustic_impedance_of_a_polycrystal_in_MRayl": 15.6, "Debye_temperature_from_the_elastic_constants_in_K": 328, "least_lattice_thermal_conductivity_at_300_K_by_Cahill's_model_in_W/(m_K)": 0.7, "lattice_thermal_conductivity_at_300_K_by_Slack's_formula_in_W/(m_K)": null}, "notes_on_the_results": {"notes": ["Sound, from the elastic constants by VASP's SCAN: in a polycrystal 4.80 km/s lengthwise and 2.75 in shear, from a bulk modulus of 42.2 GPa, a shear modulus of 24.5 GPa and a density of 3.25 g/cm³. Its acoustic impedance is 15.6 MRayl.", "The three waves' speeds in km/s are 5.40, 2.59 and 2.36 along a; 4.60, 2.59 and 2.59 along c. Over all directions they range from 2.36 to 5.40.", "Debye temperature: 328 K, from a mean speed of 3.03 km/s, which is over the single crystal's directions and weights the slowest waves most.", "Cahill's model gives 0.70 W/(m K) at 300 K for the conductivity that its lattice would have as a glass, which is roughly the least that it could have.", "In SCAN it is a metal, whose electrons carry and scatter heat, so Slack's estimate is left out."]}, "run_times": {"this_calculation": ["The learned potential PET-OMat, finite-difference Hessian to precondition DFT's relaxation, 4 runs (6 atoms): 10 to 11 s each on 4 vCPUs (AMD EPYC), summing to 42 s.", "VASP, SCAN relaxation in a fixed cell for the elastic constants, 2 runs (6 atoms, 2,560 k-points): 26 min (4 steps) and 27 min (6 steps) on 32 vCPUs.", "VASP, SCAN relaxation in a fixed cell for the elastic constants, 2 runs (6 atoms, 2,560 k-points): 23 min (4 steps) and 36 min (7 steps) on 16 vCPUs (AMD EPYC).", "Together these used 44 vCPU-hours."]}}